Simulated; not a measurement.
{"reaction": "[WO₃(OH)]⁻ + C₃H₄O₄ ⇌ [WO₂(C₃H₂O₄)(OH)(H₂O)]⁻", "what": "Exchange of hydroxide, oxide or water for C₃H₄O₄, to give W(VI) with 1 × malonate, at a net charge of −1", "ligand": {"name": "malonate", "as_a_neutral_molecule": "C₃H₄O₄", "SMILES_without_its_movable_protons,_and_with_its_donors_numbered": "[O-:1]C(=[O:2])CC([O-:3])=[O:4]"}, "about": "An equilibrium in water at 25 °C and infinite dilution, of the sort that decides what wet etches, cleans and polishes dissolve and keep in solution. A complex here has one central atom, and is given in its lowest form found, with whatever number of bound waters that has. Ions and ligands are crossed to fill series, so many of these species would really precipitate, polymerise or react further, or form too slowly to be seen, and none of that is considered.", "series": ["Exchange of hydroxide, oxide or water for C₃H₄O₄, to give M(VI) with 1 × malonate, at a net charge of −1", "Exchange of hydroxide, oxide or water for L, with a charge of 0, to give W(VI) with 1 × L, at a net charge of −1", "Exchange of hydroxide, oxide or water for C₃H₄O₄, to give W(VI) with n × malonate, at a net charge of −1", "Exchange of hydroxide, oxide or water for C₃H₄O₄, to give W(VI) with 1 × malonate, at a net charge of q"], "method": {"solvent": "There are two models of the water, both inside a continuum. The fuller one gives each solute 12 explicit outer waters, beyond any that are bound to its centre. The other has no outer waters. The continuum has no hydrogen bonds, and hydrates small or highly charged ions too weakly, so without outer waters a reaction that neutralises charge is often too favourable by many powers of ten.", "structures": "The learned potential OrbMol-v2, with a cheap continuum and corrections from DFT, searched the number of bound waters, the donors, the protons' places, the shape and the conformation. The lowest forms were then relaxed in B3LYP-D4 by PySCF, in C-PCM water with SMD's radii, with def2-SVP on H to F, def2-TZVP on heavier atoms (less the main groups' f functions), and diffuse functions on N, chalcogens and halogens. They were ranked by their free energy in ωB97M-V, the main method, less 8 kJ/mol for each bound water, which is our estimate of its gain from outer waters. The lowest was given outer waters, as were any close second and any likely form with one or two more bound waters, which may last only among outer ones. The lowest of those was then taken, by that method and the potential's vibrations, or by DFT's own where those were in doubt. It's used in every method. The model with no outer waters uses the form from which that cluster was begun, which needn't be its own lowest. Except under its clusters, a species is described below as it is with no outer waters.", "outer_waters": "The learned potential searched about 250 arrangements of the outer waters on that form, and B3LYP-D4 relaxed the whole of the likeliest cluster in which the solute keeps its protons and ligands. Its vibrations are from one-sided differences of DFT's forces, less the potential's estimate of their anharmonic error. A solute X has the chemical potential of X(H₂O)₁₂, less that of (H₂O)₁₂ at a twelfth of the liquid's concentration. One minimum so stands for the liquid's many arrangements. Bound waters may come off as it relaxes, which leaves more than 12 outer ones, and those further ones are subtracted at water's own chemical potential. The solute's conformation isn't searched again among the waters, so it may keep an inner hydrogen bond that they would really open. A free ligand, or an ion with only water's ligands, usually has the mean of two or three independent searches. Any CCSD(T) value with outer waters is ωB97M-V's, plus what CCSD(T) changes in the reaction without them, in which each proton is for this counted as H₃O⁺ less H₂O. There is none if a species has another form among the waters.", "free_energies": "All methods share the terms for nuclear motion: a rigid rotor with B3LYP-D4's unscaled harmonic vibrations, from differences of its forces, with Grimme's free-rotor entropy for modes under about 100 cm⁻¹. Small imaginary wavenumbers, which waters' nearly free turns often give, count as real. The terms include the spin's multiplicity and the symmetry number, which for a complex and its clusters is that of its donors on the nearest ideal polyhedron, halved if it's chiral and its ligand isn't. A linear complex has the whole molecule's, if that is larger. Other forms, conformers and orbital degeneracy aren't counted. Solutes are at 1 mol/L, and water is the pure liquid.", "stand_ins": "So it searched again, with a closed-shell element standing in for the centre, for the forms and outer waters of [WO₃(OH)]⁻, and for the forms and outer waters of [WO₂(C₃H₂O₄)(OH)(H₂O)]⁻. DFT relaxed both results with the real element, and the second was taken if it was clearly lower or a new form.", "open_forms": "Where one of the free ligand's lowest forms was closed by a hydrogen bond from an acidic OH, its open conformers were searched too, and the lowest was also given outer waters, unless it lay far higher.", "energies": "Final energies are single points by PySCF, in the def2-TZVPD basis with density fitting, in SMD's continuum of water at 25 °C, with SMD18's radii for Br and I and at least 2 Å for each metal. Elements past Kr have def2's scalar-relativistic core potentials, and there is no other relativity, no spin–orbit coupling and no counterpoise correction. The second continuum is C-PCM, with 1.2 times the van der Waals radii (1.32 Å for H, and at least 2.4 Å for metals) and no surface tensions. The values in a vacuum are on the same structures. There most ions with two or more negative charges don't bind their last electrons, which only the basis holds in. CCSD(T) is a composite estimate of its basis limit in a vacuum, with ωB97M-V's solvation energy added: Hartree–Fock in quadruple zeta, MP2's correlation extrapolated from triple and quadruple zeta (both by PySCF), and Psi4's DLPNO-CCSD(T) less its local MP2 in triple zeta, with its normal cut-offs, but for a tight one on pairs and looser ones on triples. The bases are jun-cc-pV(n+d)Z for H, B to F and Al to Cl, cc-pwCVnZ for the d block, and aug-cc-pwCVnZ less its highest diffuse shell for the heavier p block, with core potentials from Cu on. The d block's outer cores and the heavier p block's d shells are correlated, and other cores are frozen. On 14 small reactions of ours, the local approximation was 0.014 eV (0.6% of their mean size) from canonical CCSD(T) on average, and at most 0.04 eV (3%), and bound every complex a little too weakly. The local approximation can err more for a metal's oxo ions than for other species. On seven such reactions it was within 0.04 eV of canonical CCSD(T) for four, and off by 1.0, 2.2 and 2.3 powers of ten for the rest, the last being for HMnO₄'s pKa with no outer waters, which it puts at −2.0 against the canonical −4.3 (about 50% off).", "water": "With outer waters, a water molecule's chemical potential is the step from (H₂O)₁₂ to (H₂O)₁₃, by the means of about 16 searches of each. Without them, it's that of one molecule in the continuum, at 55.34 mol/L.", "properties": "Charges, spins and Wiberg's bond orders are of ωB97M-V's orbitals in SMD, in intrinsic atomic orbitals that are built on the free atoms' Hartree–Fock orbitals. The frontier levels are that calculation's too, where the lowest empty one is often a diffuse state, and the dipole is about the centre of mass.", "tests": "Of 464 species that were searched again with twice the starts, 13 came out over 14 kJ/mol lower with outer waters, which is 2.5 powers of ten in a constant, and 13 as much higher. The largest fall was 25 kJ/mol. Of 925 searches of outer waters on ions that had several, 1 ended over 25 kJ/mol above their middle one, or the lower of two. Such a stray is left out, but wouldn't be noticed in a complex with a ligand, which nearly always has only one. In 189 reactions with no outer waters, ωB97M-V/def2-QZVPPD was 2.9 kJ/mol from the main method on average (4.2% of their free energies' mean size). In 189 reactions with no outer waters, ωB97M-V by Psi4 was 0.9 kJ/mol from the main method on average (1.3% of their free energies' mean size).", "runs": "The runs below include those on rival forms, whose warnings needn't apply to the forms that are used."}, "results": [{"model": "with 12 outer waters", "equation": "[WO₃(OH)]⁻ + C₃H₄O₄ ⇌ [WO₂(C₃H₂O₄)(OH)(H₂O)]⁻", "known_error": "We found too few measured constants of this sort to check it. As a rough guide, this is the check of our binding constants. Against 553 binding constants that were measured, or follow from measured constants, ωB97M-V's values with 12 outer waters were 2.5 powers of ten off on average (50% of their mean size), with a mean error of +1.8.", "scatter": "Independent searches of one solute's outer waters scatter by about 6 kJ/mol, which here is a standard deviation of about 1.4 in the value.", "log₁₀ K of exchange": {"ωB97M-V": 7.1, "PBE0-D3(BJ)": 3.3, "r²SCAN-D4": 5.9, "CCSD(T)": 5.8}, "agreement": "The 4 methods agree in sign, and span 3.8, or 54% of ωB97M-V's value. They share the structures and the model of the water, whose errors aren't in that spread."}, {"model": "with no outer waters", "equation": "[WO₃(OH)]⁻ + C₃H₄O₄ ⇌ [WO₂(C₃H₂O₄)(OH)(H₂O)]⁻", "known_error": "We found too few measured constants of this sort to check it. As a rough guide, this is the check of our binding constants. Against 553 binding constants that were measured, or follow from measured constants, ωB97M-V's values with no outer waters were 9.3 powers of ten off on average (185% of their mean size), with a mean error of +9.3.", "log₁₀ K of exchange": {"ωB97M-V": 4.5, "PBE0-D3(BJ)": 3.3, "r²SCAN-D4": 5.1, "LC-ωPBE-D3(BJ)": 4.8, "CCSD(T)": 3.2}, "agreement": "The 5 methods agree in sign, and span 1.9, or 42% of ωB97M-V's value. They share the structures and the model of the water, whose errors aren't in that spread.", "in_another_continuum": {"ωB97M-V in C-PCM": 7.1}}], "free_energy's_parts_kJ_per_mol": {"ωB97M-V energy in a vacuum": -139.1, "ωB97M-V SMD solvation": 64.5, "B3LYP-D4 nuclear motion, with spin and symmetry": 49.0, "total with no outer waters": -25.6, "ωB97M-V change to the model with outer waters": -14.8, "total with 12 outer waters": -40.4}, "second_search": {"about": "The species were searched again, with twice the starts and other random numbers, and their outer waters once more. The record's other values are the first search's.", "equation": "[WO₃(OH)]⁻ + C₃H₄O₄ ⇌ [WO₂(C₃H₂O₄)(OH)(H₂O)]⁻", "ωB97M-V's log₁₀ K of exchange": {"with 12 outer waters": 9.2, "with no outer waters": 3.7}, "ωB97M-V_free_energy_above_the_first_search's_form_with_no_outer_waters_kJ_per_mol": {"[WO₃(OH)]⁻": 0.2, "C₃H₄O₄": -4.1, "[WO₂(C₃H₂O₄)(OH)(H₂O)]⁻": 0.7}}, "species": [{"species": "[WO₃(OH)]⁻", "spin": "singlet", "coordination_number": 4, "shape": "tetrahedral", "bonds_to_the_centre": [{"donor": "O", "B3LYP-D4_lengths_Å": [1.763, 1.764, 1.764], "ωB97M-V_bond_orders": [1.48, 1.46, 1.46]}, {"donor": "OH", "B3LYP-D4_lengths_Å": [1.92], "ωB97M-V_bond_orders": [0.77]}], "ωB97M-V_charges_e": {"W": 2.06, "O, on average": -0.88, "OH": -0.44}, "most_positive_proton": {"on": "O", "ωB97M-V_charge_e": 0.421, "B3LYP-D4_bond_length_Å": 0.972}, "ωB97M-V_levels_eV": {"highest filled": -10.281, "lowest empty": 0.87}, "ωB97M-V_dipole_D": 5.67, "ωB97M-V_SMD_solvation_energy_kJ_per_mol": -296.2, "CCSD_T1_diagnostic": 0.0234, "B3LYP-D4_zero_point_energy_kJ_per_mol": 54.7, "symmetry_number": 3, "searched": {"relaxations by the learned potential": 528, "constitutions ranked by DFT": 26, "forms that DFT began to relax": 17}, "other_forms": [{"form": "[WO₂(OH)₃]⁻", "spin": "singlet", "shape": "trigonal bipyramidal", "donors": {"O": 2, "OH": 3}, "free_energy_above_it_with_no_outer_waters_kJ_per_mol": {"ωB97M-V": 18.7, "PBE0-D3(BJ)": 23.8, "r²SCAN-D4": 16.5, "LC-ωPBE-D3(BJ)": 19.2}}, {"form": "[WO₂(OH)₃(H₂O)]⁻", "spin": "singlet", "shape": "octahedral", "donors": {"O": 2, "OH": 3, "H₂O": 1}, "free_energy_above_it_with_no_outer_waters_kJ_per_mol": {"ωB97M-V": 30.1, "PBE0-D3(BJ)": 40.4, "r²SCAN-D4": 26.9, "LC-ωPBE-D3(BJ)": 34.2}}], "forms_compared_with_outer_waters": {"about": "Each is from its own search, and as DFT left it. Their free energies are by ωB97M-V and the learned potential's vibrations, and are unsure by about 10 kJ/mol. ", "forms": [{"form": "[WO₃(OH)]⁻", "spin": "singlet", "shape": "tetrahedral", "donors": {"O": 3, "OH": 1}, "free_energy_kJ_per_mol": 0}, {"form": "[WO₂(OH)₃(H₂O)]⁻", "spin": "singlet", "shape": "octahedral", "donors": {"O": 2, "OH": 3, "H₂O": 1}, "free_energy_kJ_per_mol": 12}]}, "its_clusters_with_outer_waters": [{"hydrogen_bonds_given_to_the_outer_waters": 1, "hydrogen_bonds_taken_from_them": 6, "ωB97M-V_charge_on_them_e": -0.22, "B3LYP-D4_bonds_to_the_centre_Å": {"O": [1.767, 1.769, 1.77], "OH": [1.892]}, "ωB97M-V_chemical_potential_less_that_with_no_outer_waters_kJ_per_mol": 5.7}, {"hydrogen_bonds_given_to_the_outer_waters": 1, "hydrogen_bonds_taken_from_them": 7, "ωB97M-V_charge_on_them_e": -0.25, "B3LYP-D4_bonds_to_the_centre_Å": {"O": [1.768, 1.771, 1.773], "OH": [1.878]}, "ωB97M-V_chemical_potential_less_that_with_no_outer_waters_kJ_per_mol": -3.4}]}, {"species": "C₃H₄O₄", "spin": "singlet", "the_ligands'_movable_protons_are_on": {"carboxyl O": 2}, "most_positive_proton": {"on": "O", "ωB97M-V_charge_e": 0.434, "B3LYP-D4_bond_length_Å": 0.977}, "ωB97M-V_most_negative_donor's_charge_e": -0.59, "ωB97M-V_levels_eV": {"highest filled": -10.992, "lowest empty": 0.852}, "ωB97M-V_dipole_D": 4.01, "ωB97M-V_SMD_solvation_energy_kJ_per_mol": -56.5, "CCSD_T1_diagnostic": 0.0157, "B3LYP-D4_zero_point_energy_kJ_per_mol": 200.4, "symmetry_number": 1, "searched": {"relaxations by the learned potential": 352, "constitutions ranked by DFT": 2, "forms that DFT began to relax": 8}, "other_forms": [{"form": "C₃H₄O₄", "spin": "singlet", "the_ligands'_movable_protons_are_on": {"carboxyl O": 2}, "conformation": "closed by a hydrogen bond from an acidic OH to another of its oxygens", "free_energy_above_it_with_no_outer_waters_kJ_per_mol": {"ωB97M-V": -3.6, "PBE0-D3(BJ)": -7.9, "r²SCAN-D4": -8.0, "LC-ωPBE-D3(BJ)": -5.3}}], "forms_compared_with_outer_waters": {"about": "Each is from its own search, and as DFT left it. Their free energies are by ωB97M-V and the learned potential's vibrations, and are unsure by about 10 kJ/mol. ", "forms": [{"form": "C₃H₄O₄", "spin": "singlet", "the_ligands'_movable_protons_are_on": {"carboxyl O": 2}, "free_energy_kJ_per_mol": 0}, {"form": "C₃H₄O₄", "spin": "singlet", "the_ligands'_movable_protons_are_on": {"carboxyl O": 2}, "conformation": "closed by a hydrogen bond from an acidic OH to another of its oxygens", "free_energy_kJ_per_mol": 7}]}, "its_clusters_with_outer_waters": [{"hydrogen_bonds_given_to_the_outer_waters": 2, "hydrogen_bonds_taken_from_them": 4, "ωB97M-V_charge_on_them_e": 0.11, "ωB97M-V_chemical_potential_less_that_with_no_outer_waters_kJ_per_mol": 4.6}, {"hydrogen_bonds_given_to_the_outer_waters": 2, "hydrogen_bonds_taken_from_them": 5, "ωB97M-V_charge_on_them_e": 0.05, "ωB97M-V_chemical_potential_less_that_with_no_outer_waters_kJ_per_mol": -3.6}, {"hydrogen_bonds_given_to_the_outer_waters": 2, "hydrogen_bonds_taken_from_them": 3, "ωB97M-V_charge_on_them_e": 0.13, "ωB97M-V_chemical_potential_less_that_with_no_outer_waters_kJ_per_mol": 4.9}]}, {"species": "[WO₂(C₃H₂O₄)(OH)(H₂O)]⁻", "spin": "singlet", "coordination_number": 6, "shape": "distorted octahedral", "opposite_each_other": ["H₂O and O", "O and carboxyl O of C₃H₂O₄", "OH and carboxyl O of C₃H₂O₄"], "bonds_to_the_centre": [{"donor": "carboxyl O of C₃H₂O₄", "B3LYP-D4_lengths_Å": [2.035, 2.142], "ωB97M-V_bond_orders": [0.52, 0.36]}, {"donor": "O", "B3LYP-D4_lengths_Å": [1.734, 1.742], "ωB97M-V_bond_orders": [1.67, 1.65]}, {"donor": "OH", "B3LYP-D4_lengths_Å": [1.925], "ωB97M-V_bond_orders": [0.8]}, {"donor": "H₂O", "B3LYP-D4_lengths_Å": [2.388], "ωB97M-V_bond_orders": [0.18]}], "ωB97M-V_charges_e": {"W": 2.05, "C₃H₂O₄": -1.33, "O, on average": -0.72, "H₂O": 0.13, "OH": -0.41}, "most_positive_proton": {"on": "O", "ωB97M-V_charge_e": 0.435, "B3LYP-D4_bond_length_Å": 0.971}, "ωB97M-V_levels_eV": {"highest filled": -10.164, "lowest empty": 0.663}, "ωB97M-V_dipole_D": 6.87, "ωB97M-V_SMD_solvation_energy_kJ_per_mol": -288.2, "CCSD_T1_diagnostic": 0.0206, "B3LYP-D4_zero_point_energy_kJ_per_mol": 258.5, "symmetry_number": 0.5, "searched": {"relaxations by the learned potential": 880, "constitutions ranked by DFT": 99, "forms that DFT began to relax": 28}, "other_forms": [{"form": "[WO₂(C₃H₃O₄)(OH)₂(H₂O)]⁻", "spin": "singlet", "shape": "octahedral", "donors": {"carboxyl O of C₃H₃O₄": 1, "O": 2, "OH": 2, "H₂O": 1}, "the_ligands'_movable_protons_are_on": {"carboxyl O": 1}, "free_energy_above_it_with_no_outer_waters_kJ_per_mol": {"ωB97M-V": 16.1, "PBE0-D3(BJ)": 10.5, "r²SCAN-D4": 7.9, "LC-ωPBE-D3(BJ)": 16.5}}, {"form": "[WO₂(C₃H₂O₄)(OH)]⁻", "spin": "singlet", "shape": "trigonal bipyramidal", "donors": {"carboxyl O of C₃H₂O₄": 2, "OH": 1, "O": 2}, "free_energy_above_it_with_no_outer_waters_kJ_per_mol": {"ωB97M-V": 8.8, "PBE0-D3(BJ)": 2.0, "r²SCAN-D4": 8.2, "LC-ωPBE-D3(BJ)": 5.6}}], "B3LYP-D4_harmonic_wavenumbers_cm⁻¹": "48 57 88 112 120 166 170 182 195 242 254 269 272 279 300 337 352 405 452 463 559 602 607 645 719 750 805 885 943 969 975 988 1167 1292 1303 1381 1388 1580 1647 1686 3042 3166 3746 3779 3821", "B3LYP-D4_atoms_Å": "W 0.000 0.000 0.000; O -1.927 0.199 0.622; C -2.532 0.360 1.771; O -3.755 0.431 1.841; C -1.663 0.493 3.005; C -0.498 -0.482 3.097; O 0.172 -0.713 2.013; O -0.203 -0.994 4.180; H -2.282 0.433 3.906; H -1.215 1.504 2.961; O 0.464 1.640 0.323; O -0.426 -0.024 -1.689; O -0.822 -2.241 -0.047; O 1.712 -0.864 -0.170; H -0.625 -2.735 0.766; H -0.457 -2.777 -0.771; H 2.239 -0.976 0.637", "forms_compared_with_outer_waters": {"about": "Each is from its own search, and as DFT left it. Their free energies are by ωB97M-V and the learned potential's vibrations, and are unsure by about 10 kJ/mol. ", "forms": [{"form": "[WO₂(C₃H₂O₄)(OH)(H₂O)]⁻", "spin": "singlet", "shape": "octahedral", "donors": {"carboxyl O of C₃H₂O₄": 2, "O": 2, "H₂O": 1, "OH": 1}, "free_energy_kJ_per_mol": 0}, {"form": "[WO₂(C₃H₃O₄)(OH)₂(H₂O)]⁻", "spin": "singlet", "shape": "octahedral", "donors": {"carboxyl O of C₃H₃O₄": 1, "O": 2, "OH": 2, "H₂O": 1}, "the_ligands'_movable_protons_are_on": {"carboxyl O": 1}, "free_energy_kJ_per_mol": 24}]}, "its_clusters_with_outer_waters": [{"hydrogen_bonds_given_to_the_outer_waters": 3, "hydrogen_bonds_taken_from_them": 7, "ωB97M-V_charge_on_them_e": -0.1, "B3LYP-D4_bonds_to_the_centre_Å": {"carboxyl O of C₃H₂O₄": [2.033, 2.135], "O": [1.751, 1.753], "OH": [1.899], "H₂O": [2.292]}, "ωB97M-V_chemical_potential_less_that_with_no_outer_waters_kJ_per_mol": -11.7}], "the_first_cluster's_B3LYP-D4_atoms_Å": "W 0.000 0.000 0.000; O -2.011 0.027 0.299; C -2.830 -0.034 1.317; O -4.044 -0.108 1.154; C -2.236 0.048 2.710; C -0.951 -0.722 2.939; O -0.103 -0.784 1.983; O -0.727 -1.242 4.049; H -2.989 -0.232 3.454; H -1.980 1.112 2.872; O 0.261 1.634 0.572; O -0.104 0.164 -1.742; O -0.556 -2.196 -0.345; O 1.765 -0.693 0.104; H -0.244 -2.838 0.350; H -0.191 -2.496 -1.211; H 2.233 -0.774 0.992; O 0.513 -2.379 -2.861; H 0.335 -1.420 -2.794; H -0.065 -2.693 -3.573; O 1.596 -2.770 3.618; H 0.826 -2.216 3.881; H 2.215 -2.131 3.205; O 3.117 -0.741 2.357; H 2.772 0.139 2.654; H 3.976 -0.529 1.915; O 4.164 2.693 1.062; H 4.691 3.498 1.173; H 3.540 2.877 0.308; O 2.265 3.083 -0.822; H 2.342 2.504 -1.618; H 1.518 2.687 -0.327; O 3.867 -0.581 -1.587; H 4.051 -1.430 -2.016; H 3.066 -0.734 -1.027; O 5.242 0.135 0.809; H 4.957 1.075 0.878; H 4.895 -0.152 -0.063; O -2.853 -2.803 4.875; H -2.088 -2.199 4.737; H -2.528 -3.485 5.482; O 0.140 -3.897 1.607; H 0.737 -3.535 2.316; H 0.484 -4.774 1.383; O -2.644 -3.616 2.153; H -2.740 -3.389 3.102; H -1.680 -3.730 2.019; O 2.139 1.797 2.774; H 1.411 1.767 2.121; H 2.879 2.215 2.277; O 2.271 1.281 -2.948; H 1.407 0.913 -2.674; H 2.918 0.626 -2.605"}], "run_times": ["a search by a learned potential (OrbMol-v2, with a cheap continuum), with single points by B3LYP-D4 in C-PCM water in PySCF, 3 runs (3 to 15 atoms): 18 to 197 s each on 8 vCPUs (AMD EPYC, Intel Xeon).", "relaxation of the likeliest forms by B3LYP-D4 in C-PCM water, in PySCF, 7 runs (3 to 11 atoms): 17 to 242 s each on 4 vCPUs (AMD EPYC).", "a search by a learned potential (OrbMol-v2, with a cheap continuum), with single points and forces by B3LYP-D4 in C-PCM water in PySCF, 2 runs (11 to 15 atoms): 156 to 215 s each on 8 vCPUs (AMD EPYC, Intel Xeon).", "relaxation of the likeliest forms by B3LYP-D4 in C-PCM water, in PySCF, 14 runs (12 to 20 atoms): 144 to 1,222 s each on 8 vCPUs (AMD EPYC, Intel Xeon).", "a search by a learned potential (OrbMol-v2, with a cheap continuum and a closed-shell stand-in for the centre), with single points by B3LYP-D4 in C-PCM water in PySCF (15 atoms): 76 s on 8 vCPUs (AMD EPYC).", "a search by a learned potential (OrbMol-v2, with a cheap continuum and a closed-shell stand-in for the centre), with single points and forces by B3LYP-D4 in C-PCM water in PySCF (15 atoms): 191 s on 8 vCPUs (AMD EPYC).", "vibrations by B3LYP-D4 in C-PCM water, in PySCF, 11 runs (3 to 12 atoms): 5 to 345 s each on 4 vCPUs (AMD EPYC).", "def2-TZVPD single points in PySCF, in four functionals in SMD water, and in ωB97M-V also in C-PCM and a vacuum, 38 runs (3 to 20 atoms): 11 to 1,342 s each on 4 vCPUs (AMD EPYC, Intel Xeon).", "a search for forms with more bound waters by a learned potential (OrbMol-v2, with a cheap continuum), with single points by B3LYP-D4 in C-PCM water in PySCF, 4 runs (15 to 23 atoms): 35 to 87 s each on 8 vCPUs (AMD EPYC, Intel Xeon).", "a search of outer waters by a learned potential (OrbMol-v2, with a cheap continuum), 18 runs (42 to 56 atoms): 516 to 1,338 s each on 32 vCPUs (AMD EPYC, Intel Xeon).", "relaxation with outer waters by B3LYP-D4 in C-PCM water, in PySCF, 28 runs (42 to 56 atoms): 398 to 1,879 s each on 16 vCPUs (AMD EPYC, Intel Xeon).", "a search of outer waters by a learned potential (OrbMol-v2, with a cheap continuum), with a closed-shell stand-in for the centre, 10 runs (42 to 56 atoms): 504 to 1,530 s each on 32 vCPUs (AMD EPYC, Intel Xeon).", "def2-TZVPD single points in PySCF, in three functionals in SMD water, 14 runs (42 to 48 atoms): 573 to 1,186 s each on 16 vCPUs (AMD EPYC, Intel Xeon).", "vibrations with outer waters by B3LYP-D4 in C-PCM water, in PySCF, 11 runs (42 to 53 atoms): 1,581 to 2,805 s each on 32 vCPUs (AMD EPYC).", "a search by a learned potential (OrbMol-v2, with a cheap continuum), with single points by B3LYP-D4 in C-PCM water in PySCF, 4 runs (11 to 23 atoms): 60 to 453 s each on 16 vCPUs (AMD EPYC, Intel Xeon).", "a search by a learned potential (OrbMol-v2, with a cheap continuum), with single points and forces by B3LYP-D4 in C-PCM water in PySCF, 4 runs (11 to 23 atoms): 122 to 878 s each on 16 vCPUs (AMD EPYC, Intel Xeon).", "a search by a learned potential (OrbMol-v2, with a cheap continuum and a closed-shell stand-in for the centre), with single points by B3LYP-D4 in C-PCM water in PySCF, 3 runs (15 to 23 atoms): 53 to 520 s each on 16 vCPUs (AMD EPYC, Intel Xeon).", "a search by a learned potential (OrbMol-v2, with a cheap continuum and a closed-shell stand-in for the centre), with single points and forces by B3LYP-D4 in C-PCM water in PySCF, 3 runs (15 to 23 atoms): 226 to 1,120 s each on 16 vCPUs (AMD EPYC).", "vibrations by B3LYP-D4 in C-PCM water, in PySCF, 6 runs (14 to 20 atoms): 213 to 1,094 s each on 16 vCPUs (AMD EPYC, Intel Xeon).", "def2-TZVPD single points in PySCF, in three functionals in SMD water, 4 runs (53 to 56 atoms): 816 to 1,019 s each on 32 vCPUs (AMD EPYC, Intel Xeon)."]}